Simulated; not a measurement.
{"formula": "Ti7Sn3O20", "space_group": "Cmmm", "property": "electronic permittivity and Born charges", "method": {"name": "HSE06 perturbation theory, with the ions held, on the structure from r²SCAN", "program": "dft", "known_error": "In our tests of HSE06 on 19 crystals without moments, the electronic permittivity was typically 2% from the measured one, and at worst 35% too low."}, "notes": ["The indices and the reflectance, at normal incidence, hold well below the gap and above the vibrations, and the polarisability is by Clausius and Mossotti's relation. A single permittivity is a mean over directions, and the single index and the reflectance follow from the mean electronic permittivity. The principal indices are listed lowest first, and the birefringence is their spread.", "Tensors have x along a and y in the plane of a and b, and a Born tensor is that of the atom at its site's listed position, with a row for each direction of the field. An element's sites are numbered in the structure's order.", "The values leave out spin–orbit coupling.", "The remaining notes are on the crystal's structure and ground state.", "The gap in r²SCAN is typically 20 to 30% too narrow, by our tests."], "caution": "Some of these results are doubtful; see the notes after them.", "values": {"electronic_permittivity": 5.29, "refractive_index": 2.3, "principal_refractive_indices": [2.233, 2.267, 2.396], "birefringence": 0.164, "reflectance_below_the_gap": 0.155, "electronic_polarisability_Å3_per_formula_unit": 46.0, "electronic_permittivity_tensor": [[4.98, 0, 0], [0, 5.14, 0], [0, 0, 5.74]], "born_charges_e": [{"site": "Ti1", "mean": 6.31, "tensor": [[6.68, 0, 0], [0, 6.29, 0], [0, 0, 5.96]]}, {"site": "Ti2", "mean": 6.17, "tensor": [[6.64, 0, 0], [0, 5.03, 0], [0, 0, 6.85]]}, {"site": "Ti3", "mean": 6.02, "tensor": [[4.44, 0, 0], [0, 6.62, 0], [0, 0, 6.98]]}, {"site": "Ti4", "mean": 6.2, "tensor": [[5.09, 0, 0], [0, 6.63, 0], [0, 0, 6.87]]}, {"site": "Sn1", "mean": 4.77, "tensor": [[4.1, 0, 0], [0, 5.15, 0], [0, 0, 5.06]]}, {"site": "Sn2", "mean": 4.73, "tensor": [[5.14, 0, 0], [0, 4.01, 0], [0, 0, 5.05]]}, {"site": "O1", "mean": -3.01, "tensor": [[-4.46, 0, 0], [0, -1.32, 0], [0, 0, -3.23]]}, {"site": "O2", "mean": -2.81, "tensor": [[-1.35, 0, 0], [0, -3.37, 0], [0, 0, -3.72]]}, {"site": "O3", "mean": -2.87, "tensor": [[-1.33, 0, 0], [0, -4.52, -0.72], [0, -0.58, -2.77]]}, {"site": "O4", "mean": -2.87, "tensor": [[-1.34, 0, 0], [0, -4.45, 0.66], [0, 0.66, -2.82]]}, {"site": "O5", "mean": -2.88, "tensor": [[-4.45, 0, 0.66], [0, -1.34, 0], [0.65, 0, -2.83]]}, {"site": "O6", "mean": -2.8, "tensor": [[-3.32, 0, -0.05], [0, -1.36, 0], [-0.02, 0, -3.74]]}]}, "structure": {"cell": {"a": 6.573, "b": 6.572, "c": 15.153}, "sites": [["Ti", "2a", 0, 0, 0], ["Ti", "4k", 0, 0, 0.4005], ["Ti", "4l", 0, 0.5, 0.0971], ["Ti", "4l", 0, 0.5, 0.2982], ["Sn", "2c", 0.5, 0, 0.5], ["Sn", "4k", 0, 0, 0.2], ["O", "4g", 0.3055, 0, 0], ["O", "4j", 0, 0.1879, 0.5], ["O", "8n", 0, 0.1994, 0.0951], ["O", "8n", 0, 0.2005, 0.3036], ["O", "8o", 0.2998, 0, 0.3956], ["O", "8o", 0.312, 0, 0.1984]], "relaxed_in": "r²SCAN", "starting_structure": "a calculated one from the Materials Project"}, "ground_state": {"method": "r²SCAN", "program": "dft", "energy_above_hull_meV_per_atom": 37, "magnetic_order": "none"}, "notes_on_the_results": {"notes": ["The structure's stability wasn't tested in HSE06. In r²SCAN a vibration at Γ is imaginary, at 78i cm⁻¹."]}, "run_times": {"this_property": ["HSE06 single point (30 atoms, 16 k-points): 26 s on 16 vCPUs (Intel Xeon).", "HSE06 DFPT permittivity and Born charges with their ground state (30 atoms, 16 k-points, further k-points of its own for the field's response): 1.7 min on 16 vCPUs (AMD EPYC).", "Together these used 34 vCPU-minutes."]}}